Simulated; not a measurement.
{"formula": "La3Pt2Zn4", "space_group": "C2/m", "property": "relaxed structure and formation energy", "method": {"name": "r²SCAN", "program": "dft", "known_error": "On alloys and other crystals with few anions or none in our tests, it missed measured formation enthalpies by 0.05 eV per atom and volumes by 1.5% on average. Its competing phases and elements may have used any of our builds. Put on one zero, their energies agreed within 0.13 meV per atom in nine of ten, but about one magnetic run in fifty ended in another state."}, "notes": ["A learned potential took the relaxation's first steps, and DFT finished it. No distortion of lower symmetry was looked for, except any that an order of spins or orbitals brings, so the crystal may be unstable against one.", "The values with spin–orbit coupling rest on a further run, with no atom moved. All the others leave it out.", "The hull is built from a list of measured and predicted phases of these elements, in the same method. Most of those were relaxed by a learned potential and then loosely by DFT, which in a few left the potential's cell as it was.", "In our tests the cohesive energies of 22 transition metals missed by 0.4 eV per atom on average, and a compound carries its elements' errors in proportion.", "The states at the Fermi level are averaged over about 0.1 eV.", "A label such as La1 counts that element's sites, in the structure's order.", "The formation energy is relative to double hcp La, fcc Pt and hcp Zn.", "Our list of phases has no other structure of this formula, so none was compared."], "values": {"formation_energy_eV_per_atom": -0.764, "energy_above_hull_meV_per_atom": 18, "cohesive_energy_eV_per_atom": 3.99, "band_gap_eV": 0.0, "states_at_fermi_level_per_eV_per_atom": 0.64, "unenhanced_sommerfeld_coefficient_mJ_per_K2_per_mol_of_atoms": 1.52, "density_g_per_cm3": 8.79, "volume_Å3_per_atom": 22.43, "magnetic_order": "none", "formation_energy_with_spin_orbit_eV_per_atom": -0.755, "band_gap_with_spin_orbit_eV": 0.0, "states_at_fermi_level_with_spin_orbit_per_eV_per_atom": 0.64, "dimensions_of_bonding": 3, "is_polar": false, "nearest_neighbours_Å": {"Zn–Zn": 2.56, "Pt–Zn": 2.6, "La–Pt": 3.13, "La–Zn": 3.15}, "neighbours": {"La1": "8 Zn (2 at 3.15, 4 at 3.26 and 2 at 3.29 Å), 4 Pt at 3.16 Å and 2 La at 3.83 Å", "La2": "4 Pt (1 at 3.13, 2 at 3.18 and 1 at 3.45 Å), 8 Zn at 3.24 to 3.32 Å and 2 La at 3.83 and 3.97 Å", "Pt": "3 Zn (2 at 2.60 and 1 at 2.63 Å) and 6 La at 3.13 to 3.45 Å", "Zn1": "1 Zn at 2.56 Å, 2 Pt at 2.60 Å and 6 La (1 at 3.15, 4 at 3.24 and 1 at 3.26 Å)", "Zn2": "2 Zn at 2.56 Å, 1 Pt at 2.63 Å and 6 La at 3.25 to 3.32 Å"}, "lowest_mixture_of_other_formulas": [{"formula": "LaPtZn", "space_group": "Pnma", "share_of_atoms": 0.667, "formation_energy_eV_per_atom": -0.972, "structure_is_by_analogy": true}, {"formula": "LaZn2", "space_group": "Imma", "share_of_atoms": 0.333, "formation_energy_eV_per_atom": -0.4, "structure_is_from": "the Materials Project"}], "energy_above_that_mixture_meV_per_atom": 18}, "structure": {"cell": {"a": 11.195, "b": 4.43, "c": 8.65, "beta": 109.74}, "sites": [["La", "2a", 0, 0, 0], ["La", "4i", 0.3227, 0, 0.3449], ["Pt", "4i", 0.3925, 0, 0.7271], ["Zn", "4i", 0.0409, 0, 0.3786], ["Zn", "4i", 0.2763, 0, 0.945]], "relaxed_in": "r²SCAN", "before_relaxation": {"source": "a calculated one from the Alexandria database", "space_group": "C2/m", "cell": {"a": 11.153, "b": 4.483, "c": 8.73, "beta": 111.14}, "sites": [["La", "2a", 0, 0, 0], ["La", "4i", 0.322, 0, 0.3472], ["Pt", "4i", 0.3939, 0, 0.7285], ["Zn", "4i", 0.0386, 0, 0.3768], ["Zn", "4i", 0.2772, 0, 0.9457]]}}, "notes_on_the_results": {"notes": ["The relaxed crystal is itself among the listed phases, one from Alexandria.", "No lower state came from starting with parallel or opposed spins."]}, "run_times": {"relaxation_and_ground_state": ["The learned potential PET-MAD, first guess at the structure, which DFT may not use (9 atoms): 16 s on 4 vCPUs (AMD EPYC).", "r²SCAN single point, 3 runs (9 atoms): from 13 s (192 k-points, light settings) to 21 s (60 k-points, spin-polarised) on 4 vCPUs (AMD EPYC), summing to 50 s.", "r²SCAN single point, 9 runs: from 9 s (9 atoms, 180 k-points, spin-polarised, light settings) to 25 s (18 atoms, 96 k-points, spin-polarised, light settings) on 16 vCPUs (AMD EPYC), summing to 2.2 min.", "r²SCAN relaxation (9 atoms, 200 k-points, 6 steps): 16 s on 16 vCPUs (AMD EPYC).", "r²SCAN single point with band energies (9 atoms, 240 k-points, bands at 264 k-points): 16 s on 16 vCPUs (AMD EPYC).", "r²SCAN single point with density of states (9 atoms, 98 k-points, 784-point k-mesh for the density of states): 13 s on 16 vCPUs (AMD EPYC).", "r²SCAN+SOC single point with density of states (9 atoms, 98 k-points, 784-point k-mesh for the density of states): 42 s on 16 vCPUs (AMD EPYC).", "Together these used 62 vCPU-minutes."]}}